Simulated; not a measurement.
{"formula": "Rb6OSe2", "space_group": "P-3m1", "property": "relaxed structure and formation energy", "method": {"name": "r²SCAN+rVV10", "program": "dft"}, "notes": ["A learned potential took the relaxation's first steps, and DFT finished it. No distortion of lower symmetry was looked for, except any that an order of spins or orbitals brings, so the crystal may be unstable against one.", "The hull is built from a list of measured and predicted phases of these elements, in the same method. Most of those were relaxed by a learned potential and then loosely by DFT, which in a few left the potential's cell as it was.", "The formation energy is relative to bcc Rb, O₂ molecules and trigonal Se.", "The gap in r²SCAN+rVV10 is typically 20 to 30% too narrow, by our tests."], "structure": {"cell": {"a": 7.579, "c": 5.785}, "sites": [["Rb", "6i", 0.1761, 0.8239, 0.2348], ["O", "1a", 0, 0, 0], ["Se", "2d", "1/3", "2/3", 0.747]], "relaxed_in": "r²SCAN+rVV10", "before_relaxation": {"source": "a guess, made by putting other elements into another crystal's structure, and relaxing or resizing it with learned potentials", "space_group": "P-3m1", "cell": {"a": 7.638, "c": 5.833}, "sites": [["Rb", "6i", 0.1765, 0.8235, 0.2312], ["O", "1a", 0, 0, 0], ["Se", "2d", "1/3", "2/3", 0.7437]]}}, "values": {"formation_energy_eV_per_atom": -1.233, "energy_above_hull_meV_per_atom": 0, "cohesive_energy_eV_per_atom": 2.7, "band_gap_eV": 1.96, "gap_is_direct": true, "least_direct_gap_eV": 1.96, "density_g_per_cm3": 3.96, "volume_Å3_per_atom": 31.97, "magnetic_order": "none", "dimensions_of_bonding": 3, "is_polar": false, "nearest_neighbours_Å": {"Rb–O": 2.68, "Rb–Se": 3.5}, "neighbours": {"Rb": "1 O at 2.68 Å, 4 Se (1 at 3.50, 1 at 3.61 and 2 at 3.79 Å) and 4 Rb at 3.57 Å", "O": "6 Rb at 2.68 Å [ORb₆ octahedron, angles 83 to 97°]", "Se": "12 Rb (3 at 3.50, 3 at 3.61 and 6 at 3.79 Å) [SeRb₁₂ anticuboctahedron]"}, "lowest_mixture_of_other_formulas": [{"formula": "Rb2Se", "space_group": "Pnma", "share_of_atoms": 0.667, "formation_energy_eV_per_atom": -1.264, "structure_is_by_analogy": true}, {"formula": "Rb2O", "space_group": "Fm-3m", "share_of_atoms": 0.333, "formation_energy_eV_per_atom": -1.123, "structure_is_from": "the Materials Project"}], "energy_above_that_mixture_meV_per_atom": -16}, "notes_on_the_results": {"notes": ["The Rb₂Se in the mixture lies 3 meV per atom below a measured form, which is in space group Fm-3m (COD 1535077).", "Another structure of this formula, one from Alexandria in space group P2_1/c, lies 40 meV per atom above the crystal.", "The relaxed crystal is itself among the listed phases, one built by analogy with a form of Rb₆OTe₂.", "No moments survive from a start with parallel spins.", "The band gap is direct, at Γ. The valence bands are as high at L, to within 0.01 eV."], "on_the_method": {"known_error": "On compounds with a large volume per atom in our tests, it missed measured formation enthalpies by 0.06 eV per atom and volumes by 1.7% on average. Its competing phases and elements may have used any of our builds. Put on one zero, their energies agreed within 0.13 meV per atom in nine of ten, but about one magnetic run in fifty ended in another state."}}, "run_times": {"relaxation_and_ground_state": ["The learned potential PET-MAD, first guess at the structure, which DFT may not use (9 atoms): 13 s on 4 vCPUs (Intel Xeon).", "r²SCAN+rVV10 single point, 2 runs (9 atoms): 10 s (36 k-points, spin-polarised) and 13 s (175 k-points) on 4 vCPUs (Intel Xeon).", "r²SCAN+rVV10 relaxation (9 atoms, 36 k-points, 4 steps): 16 s on 4 vCPUs (Intel Xeon).", "r²SCAN+rVV10 single point with band energies, 3 runs (9 atoms, 36 k-points): from 9 s (bands at 12 k-points) to 22 s (bands at 54 k-points) on 4 vCPUs (Intel Xeon), summing to 44 s.", "Together these used 6.4 vCPU-minutes."]}}